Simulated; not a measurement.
{"fragment": "CH2", "formula": "CH2", "covered_by": "acac*, 4 in the cell, or 2.5 a nm²", "abbreviations": {"acac": "acetylacetonate, C5H7O2"}, "face": "Ru(0001)", "about": "Part of a network of reactions for the thermal atomic layer deposition of Ru on itself. The slab was cut from the crystal at rev-vdW-DF2's lattice (a = 2.711, c = 4.276 Å), and is 6.4 Å thick, with its lowest 50% of atoms held. In rev-vdW-DF2's tests of this slab with Cl, CO and an adatom, a finer k-mesh than the energies' moved an energy of adsorption by up to 0.01 eV (0.5%), a wider cell (where the site was the same) by 0.01 eV (0.6%), and more held layers by 0.07 eV (3.3%), where the percentages are of those energies' mean size.", "method": "Plane-wave PAW DFT in our DFT code. rev-vdW-DF2 made the structures and vibrations, from starts that learned potentials proposed, and r²SCAN+rVV10, optB88-vdW and RPBE are single points on those structures. optB88-vdW is close kin to rev-vdW-DF2, so their agreement shows little. RPBE has no dispersion, so it binds large fragments too weakly, to the slab and to each other. A star marks what is adsorbed. Energies are electronic, with no zero-point energy unless they say so. PET-MAD ran with D3 dispersion. The slab is Ru100, with its lowest 50 atoms held, in a cell of 1.59 nm² by 25 Å, with a dipole correction. Its k-mesh is 2×2 shifted for structures and 3×3 shifted for energies, which are extrapolated from a Gaussian smearing of 0.2 eV. Each energy had a search for lower electronic states. rev-vdW-DF2's also tested for a magnet, and the other methods have spin only where it found one. In a bond or a structure the slab's atoms are marked (s) and the layer's (l), and z is from the slab's highest atom under the layer alone. Atoms count as bonded within 1.22 times the sum of their covalent radii plus 0.1 Å, and hollows of different stacking aren't told apart. Wavenumbers are with the slab held still, so by the reduced mass the stretch of a bond to one of its atoms is too low, by up to about half where that atom is much the lighter. The layer is held still too, so the stretch of a heavy atom's bond to one of its light atoms can be several times too low. The layer's copies are spectators, and whatever the equation names is added to them. Every structure has that same count, which stay whole on the slab but are arranged anew, and its energy is taken against the layer alone, as its own search arranged it, which needn't be the lowest way. What is added can squeeze the spectators into the rest of a small cell, which can cost more than on a wide face at this coverage. Only a metal atom that is added, bare or in a complex, may bond to spectators, and not if one of its ligands is their like. Any other bond to one counts as another species, and so as another step. Whether such a layer would form, or last at a process's temperature, isn't tested here.", "the_layer_alone_in_rev-vdW-DF2": {"copies_by_their_bonds": {"C to 1 Ru (×2); O to 1 Ru (×2)": 2, "C to 1 Ru (×3); O to 1 Ru; O to 2 Ru": 1, "C to 1 Ru; H to 1 Ru (×2); O to 1 Ru (×2)": 1}}, "known_errors": ["Against 9 binding energies of H, O and small molecules on Ru, Rh and Ir, derived from measurements, the mean absolute error was 0.33 eV (29% of the mean size) in rev-vdW-DF2, 0.49 (43%) in r²SCAN+rVV10, 0.33 (29%) in optB88-vdW and 0.29 (25%) in RPBE. In rev-vdW-DF2, all of them were too strong. RPBE's error is mostly that of NH₃ and two alkanes, which it binds too weakly or not at all. In rev-vdW-DF2, 7 differences between them of over 0.2 eV (0.61 on average) were 25% off, and 100% had the right sign. So rev-vdW-DF2 missed our pass mark (0.2 eV and 25%, with differences under 50% off and 85% right in sign). Trends between faces are barely tested. No measured case had a halogen, a precursor or a large ligand, or was on Mo or a compound.", "That check is of clean faces. Among spectators only two values were checked, water's binding among O on Ru and CO's barrier to burning among O on Rh (with 0.44 of a layer, against the measured 0.5), and the mean absolute error was 0.18 eV (20% of the mean size) in rev-vdW-DF2, 0.33 (37%) in r²SCAN+rVV10, 0.18 (21%) in optB88-vdW and 0.27 (30%) in RPBE. These are too few for a pass.", "A lower arrangement may exist. A fragment that is no step's reactant has seldom had such a start.", "Of 161 random states and tops on covered faces, a search twice as long from another seed found one lower by over 0.1 eV for 29 (18%), by 1.12 eV at most, and only a higher one for 25. It found one for 1 of the 2 that had none.", "In 14 random cases with no spin in the narrower cells, VASP's r²SCAN+rVV10 gave the saddles' heights over their two ends within 0.008 eV of this program's on average (1.0% of their mean size), and 0.04 eV at worst."], "search": "The learned potential PET-MAD relaxed 73 starts, and then 32 changes to the lowest. Some were set aside, as a spectator broke up (21 starts); it bonded to a spectator (1 start). Another learned potential relaxed the lowest again. DFT relaxed 4 of the proposed structures.", "reaction": "CH4(g) → CH2* + H2(g)", "its_energy_eV": {"covered": {"rev-vdW-DF2": 0.61, "r²SCAN+rVV10": 0.54, "optB88-vdW": 0.71, "RPBE": 1.48, "range": "0.94 eV, 113% of their mean size (0.17 eV without RPBE)", "signs": "agree"}, "clean": {"rev-vdW-DF2": 0.4, "r²SCAN+rVV10": 0.37, "optB88-vdW": 0.51, "RPBE": 0.94}}, "rise_from_the_clean_face_eV": {"rev-vdW-DF2": 0.21, "r²SCAN+rVV10": 0.18, "optB88-vdW": 0.2, "RPBE": 0.54, "range": "0.36 eV, 127% of their mean size (0.03 eV without RPBE)", "signs": "agree"}, "in_rev-vdW-DF2": {"bonded": "C to 3 Ru; H to 1 Ru", "bonded_on_the_clean_face": "C to 3 Ru; H to 1 Ru", "bonds_to_the_slab_Å": {"C1–Ru(s)": [2.07, 2.09, 2.23], "H3–Ru(s)": [1.88]}, "own_bonds_Å": {"C1–H2": 1.1, "C1–H3": 1.19}, "bader_charge_e": -0.49, "bader_charges_e": {"C1": -0.48, "H2": 0.02, "H3": -0.03}, "work_function_eV": {"the_layer_alone": 3.63, "with_it": 3.54}, "wavenumbers_cm-1": "329 336 383 546 652 698 1495 2153 2932", "to_the_nearest_spectators_Å": ["H2–H(l) 1.92", "H3–H(l) 2.26", "H3–O(l) 2.66"], "structure_Å": "C1 0.00 0.00 1.37; H2 -0.03 0.42 2.39; H3 0.11 -1.14 1.66; Ru(s) -0.04 -1.62 -0.15; Ru(s) -1.34 0.67 -0.08; Ru(s) 1.29 0.66 -0.10; H(l) -0.30 2.29 2.71; H(l) -1.83 -1.66 2.69; O(l) 2.67 -1.78 1.97"}, "notes": ["Some of the clean face's values are from a cell of another width."], "run_times": ["a search for a fragment's layers with the learned potential PET-MAD (226 atoms): 8,138 s on 16 vCPUs (AMD EPYC).", "anneals by molecular dynamics, and relaxations with a learned potential, and not DFT (156 atoms): 108 s on one shared H100.", "relaxations with a learned potential, and not DFT, 2 runs (156 to 159 atoms): 3 to 5 s each on one shared H100.", "rev-vdW-DF2 relaxation of a slab in our DFT code, 8 runs (156 to 159 atoms): 301 to 1,219 s each on 16 vCPUs (AMD EPYC).", "a run of our DFT code that needed more memory (156 atoms): 382 s on 16 vCPUs (AMD EPYC).", "rev-vdW-DF2 single point on a slab in our DFT code, with a search for lower electronic states (156 atoms): 546 s on 32 vCPUs (AMD EPYC).", "a search for a fragment's poses with the learned potential PET-MAD (103 atoms): 221 s on 16 vCPUs (Intel Xeon).", "a search for a fragment's poses among spectators with the learned potential PET-MAD (159 atoms): 830 s on 16 vCPUs (AMD EPYC).", "rev-vdW-DF2 single point on a slab in our DFT code, with a search for lower electronic states, 3 runs (156 to 159 atoms): 96 to 1,285 s each on 16 vCPUs (AMD EPYC).", "r²SCAN+rVV10 single point on a slab in our DFT code, with a search for lower electronic states, 2 runs (156 to 159 atoms): 575 to 655 s each on 16 vCPUs (AMD EPYC, Intel Xeon).", "optB88-vdW single point on a slab in our DFT code, with a search for lower electronic states, 2 runs (156 to 159 atoms): 174 to 187 s each on 16 vCPUs (AMD EPYC, Intel Xeon).", "RPBE single point on a slab in our DFT code, with a search for lower electronic states, 2 runs (156 to 159 atoms): 126 to 143 s each on 16 vCPUs (AMD EPYC).", "rev-vdW-DF2 force constants of an adsorbate by finite differences in our DFT code (159 atoms): 1,025 s on 16 vCPUs (Intel Xeon)."]}